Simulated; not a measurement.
{"material": "Fm-3m CaF₂(111) on Fm-3m Ni(111)", "what": "A dielectric film's permittivity, and the inverse capacitance of its ideal interface, calculated in r²SCAN+rVV10", "check_against_measurements": "The interface capacitance from this method failed its check against measurements, so it is only an ideal, abrupt interface's and shouldn't be taken for a real device's. On six measured capacitors it did worse than guessing, being about 60 m²/F too low for two of amorphous Al₂O₃, for which sapphire stood in, and from 7 too low to 9 too high for the others. The permittivities were far better than guessing, but also missed the bars that were set beforehand: the static one through a few crystals with soft modes, and the electronic one narrowly.", "cell": {"method": "Both lattices are from r²SCAN+rVV10 in VASP, and the electrode is strained to fit the film. This is the pair's smallest fit, whose faces needn't be those that would grow. The learned potential PET-MAD, with D3's dispersion, relaxed 32 placings and chose the endings and how the two lie. The potential has no spin, so it held the electrode rigid, with stand-ins for any Fe or Co. r²SCAN+rVV10 in our DFT code then relaxed the stack to 0.01 eV/Å, within any symmetry that it nearly had, and with the electrode's last 3 Å held where that potential left it. In DFT the electrode started as a ferromagnet. It wasn't searched for unstable modes, and nothing tests whether the two would react.", "film": {"bulk_lattice_lengths_A": [5.427, 5.427, 5.427], "atoms": 63, "thickness_between_outer_atoms_A": 20.3, "plane_at_the_interface_before_relaxing": "3 F"}, "electrode": {"bulk_lattice_lengths_A": [3.469, 3.469, 3.469], "atoms": 35, "thickness_between_outer_atoms_A": 8.0, "plane_at_the_interface_before_relaxing": "7 Ni", "strain_in_the_plane": "+2.4% and +2.4%"}, "shortest_distance_across": "2.32 Å, from the electrode's Ni to the film's F"}, "definitions": "The permittivity is along the film's normal. For a film of thickness t, 1/C per area is t/(ε ε₀) plus this one interface's inverse capacitance, and a capacitor's other interface adds its own. t counts from where the film would begin if all its atoms had the density of its middle, and each Å by which that plane is moved into the film adds 11.29/ε m²/F. A negative value only means that the film acts thinner than t. The added oxide thickness is the same quantity in Å of SiO₂. The electrode's imperfect screening is included. A small part of that, the Fermi level's rise within its bands, was worked out from its levels outside the program. Here t counts from 1.41 Å above the electrode's highest atom. Our DFT code's own output counts t from the input's dielectric_boundary, midway between the two sides, and lacks that small part, so it prints another value.", "with_relaxed_ions": {"method": "r²SCAN+rVV10, on 5×5 k-points with 0.15 eV of Gaussian smearing. A charged sheet over the film draws in 3×10¹² electrons per cm², and the values come from a straight line through the potential's change in the film. The ions relax in its field, at 0 K, with the film free along its normal and in shear but clamped in its plane. Constant forces cancel those that the first relaxation left.", "program": "Our DFT code (PAW, 500 eV)", "known_error": "The permittivity was a median of 4% from measurements at room temperature, on 39 crystals, but four of the five measured above 30 came out 18 to 110% too high. The inverse capacitance failed its check, and in trials on about 40 stacks a thicker film, a tighter relaxation or an electrode's finer k-mesh moved it by up to 0.8 m²/F, but for one that then fell into another structure.", "moment_of_the_cell_bohr_magnetons": 27.7, "errors_from_the_lines_bend_and_any_leak_alone": {"permittivity": 0.01, "inverse_capacitance_m2_per_F": 0.03}, "static_permittivity": 6.91, "inverse_interface_capacitance_m2_per_F": -1.6, "added_oxide_thickness_A": -0.5}, "with_frozen_ions": {"method": "r²SCAN+rVV10, on 5×5 k-points with 0.15 eV of Gaussian smearing. A charged sheet over the film draws in 3×10¹² electrons per cm², and the values come from a straight line through the potential's change in the film. The ions are frozen.", "program": "Our DFT code (PAW, 500 eV)", "known_error": "The permittivity was 5% too high on average, against 36 measured crystals. This inverse capacitance wasn't compared with measurements. A k-mesh twice as fine moved it by up to 0.3 m²/F on ten electrodes. VASP repeated it within 0.5 on five of the six stacks that had a value in both codes.", "moment_of_the_cell_bohr_magnetons": 27.7, "errors_from_the_lines_bend_and_any_leak_alone": {"permittivity": 0.0005, "inverse_capacitance_m2_per_F": 0.01}, "electronic_permittivity": 2.21, "inverse_interface_capacitance_m2_per_F": 0.3, "added_oxide_thickness_A": 0.1}, "bulk_crystal": {"method": "The dielectric response of the film's bulk crystal in r²SCAN+rVV10, along the film's normal, at 0 K and in a fixed cell", "program": "our DFT code", "known_error": "Against measurements, the electronic value was 5% too high on average (41 crystals). The static one was a median of 5% off (43), but up to 60% too high where a mode is soft, and over three times too high in rutile.", "pressure_at_this_lattice_GPa": -0.5, "static_permittivity": 7.05, "electronic_permittivity": 2.2}, "structure": {"about": "As relaxed above. The first 63 atoms are the film's.", "cell_in_the_plane_A": [[0.0, 6.647], [-5.756, -3.323]], "symbols": "F Ca F F Ca F F Ca F F Ca F F Ca F F Ca F F Ca F F Ca F F Ca F F Ca F F Ca F F Ca F F Ca F F Ca F F Ca F F Ca F F Ca F F Ca F F Ca F F Ca F F Ca F Ni Ni Ni Ni Ni Ni Ni Ni Ni Ni Ni Ni Ni Ni Ni Ni Ni Ni Ni Ni Ni Ni Ni Ni Ni Ni Ni Ni Ni Ni Ni Ni Ni Ni Ni", "positions_A": "-3.74 2.26 36.45; -3.74 0.04 35.66; -1.82 1.15 34.87; -3.74 0.04 33.33; -1.82 1.15 32.55; -3.74 2.26 31.77; -1.82 1.15 30.20; -3.74 2.26 29.42; -3.74 0.04 28.64; -3.74 2.26 27.08; -3.74 0.04 26.30; -1.82 1.15 25.52; -3.74 0.04 23.96; -1.82 1.15 23.18; -3.74 2.26 22.40; -1.82 1.15 20.84; -3.74 2.26 20.06; -3.73 0.05 19.27; -3.74 2.26 17.71; -3.73 0.05 16.94; -1.76 1.16 16.19; -5.66 -1.07 36.45; -5.66 3.36 35.66; -3.74 4.47 34.87; -5.66 3.36 33.33; -3.74 -2.17 32.55; -5.66 -1.07 31.77; -3.74 4.47 30.20; -5.66 -1.07 29.42; 0.10 0.04 28.64; -5.66 -1.07 27.08; 0.10 0.04 26.30; -3.74 4.47 25.52; 0.10 0.04 23.96; -3.74 4.47 23.18; -5.66 -1.07 22.40; -3.74 -2.17 20.84; 0.10 2.26 20.06; -5.65 3.36 19.27; -5.65 -1.07 17.75; 0.10 0.04 16.94; -3.78 -2.12 16.18; -1.82 5.58 36.45; -1.82 3.36 35.66; -5.66 1.15 34.87; -1.82 3.36 33.33; 0.10 4.47 32.55; -1.82 5.58 31.77; -5.66 1.15 30.20; -1.82 5.58 29.42; -1.82 3.36 28.64; -1.82 5.58 27.08; -1.82 3.36 26.30; -5.66 1.15 25.52; -1.82 3.36 23.96; -5.66 1.15 23.18; -1.82 5.58 22.40; 0.10 4.47 20.84; -1.82 -1.07 20.06; -1.83 3.37 19.27; -1.82 5.58 17.72; -1.82 3.36 16.94; 0.08 4.41 16.17; -3.17 -0.58 6.00; -3.44 0.85 7.95; -2.07 0.37 9.93; -3.18 -0.60 11.91; -3.44 0.86 13.80; -0.70 -0.10 6.00; -0.97 1.32 7.95; -5.36 -2.47 9.94; -0.71 -0.08 11.91; -1.01 1.31 13.95; -1.52 4.17 6.00; -1.80 5.59 7.95; -0.42 5.12 9.93; -1.50 4.16 11.91; -1.80 5.59 13.82; -3.99 3.69 6.00; -4.26 -1.53 7.95; -2.89 4.64 9.93; -4.00 3.71 11.90; -4.24 -1.56 13.96; -4.81 1.32 6.00; -5.08 2.75 7.95; -3.71 2.27 9.92; -4.82 1.31 11.90; -5.08 2.74 13.80; -5.63 -1.05 6.00; -0.15 3.69 7.95; -4.54 -0.11 9.94; -5.63 -1.05 11.97; -0.14 3.73 13.96; -2.34 1.80 6.00; -2.62 3.22 7.95; -1.24 2.75 9.94; -2.33 1.80 11.90; -2.63 3.21 13.80"}, "run_times": ["structure search with the learned potential PET-MAD and D3 (98 atoms): 147 s on 16 vCPUs (AMD EPYC).", "r²SCAN+rVV10 relaxation of the stack in our DFT code (98 atoms): 594 s on 32 vCPUs (AMD EPYC).", "r²SCAN+rVV10 gating of the stack with frozen ions in our DFT code (98 atoms): 1,736 s on 32 vCPUs (Intel Xeon).", "r²SCAN+rVV10 gating of the stack with relaxed ions in our DFT code (98 atoms): 3,561 s on 60 vCPUs (Intel Xeon).", "r²SCAN+rVV10 dielectric response of the bulk crystal in our DFT code (3 atoms): 15 s on 16 vCPUs (AMD EPYC)."]}